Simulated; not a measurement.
{"title": "Diffusion of Pd through CuAl₂, by Al vacancies", "series": ["Guests in CuAl₂, on the Al site", "Pd in intermetallic compounds, on a host atom's site"], "method": "Plane-wave PAW DFT in our DFT code, in a neutral periodic cell of the ideal crystal, of fixed size, at 0 K, with no zero-point energy or spin–orbit coupling. The learned potential PET-MAD-S 1.6 proposed starting structures, and gives none of the values. r²SCAN relaxed them with quicker settings: a 2×2×2 k-mesh, a smearing of 0.2 eV, coarser grids, larger cores for a host's late metals, and plane waves that fade out around 390 eV. r²SCAN's energies are single points at those structures, on a 6×6×5 mesh (interpolated from a coarser one) with that cutoff at 450 eV and a search for lower electronic and magnetic states, and are extrapolated from a smearing of 0.1 eV to none. PBEsol, RPBE and optB86b-vdW gave single points on the coarse mesh, with spin only where r²SCAN has moments and with those structures stretched to each one's own lattice, and take r²SCAN's correction for the mesh.", "search": "The potential found 24 forms and tried 91 paths between them. r²SCAN then made 18 relaxations, screened the saddles that could matter by single points, and made 11 climbing-image elastic bands, from bent starts. No saddle's vibrations were calculated. The search allows one vacancy, within 5.6 Å of the guest, and at most one host atom on a wrong site, so it leaves out clusters of vacancies. This is diffusion through the perfect lattice, while in a real film grain boundaries are often much faster.", "definitions": "The migration barrier is the highest saddle of the lowest path found on which the guest can travel without end, over the defect's lowest form. The pair has to travel as a whole, so the vacancy must also get round the guest, or leave it and come back. A binding energy is positive where the two attract. The activation energies are the highest saddle over the lone guest on its site, with and without the cost of making the vacancy, and hold at low temperature while few guests are paired. But where a vacancy costs less than the binding energy, most guests on these sites are paired in equilibrium, so the one with equilibrium vacancies counts from the pair, and equals the migration barrier. Clusters aren't allowed for. A guest that prefers another sort of site has to pay that difference too. A removed host atom goes to a reservoir at either of two limits. Each is where the host meets that pure element (face-centred cubic Cu; face-centred cubic Al) or, if that comes first, where the other element's vacancies cost nothing. Each method has its own limits, which are named as in r²SCAN. These are outer bounds, which ignore antisites, the host's other compounds and any that the guest would form. A relaxation volume is by how much the defect would swell the crystal at a fixed shape (which the bulk modulus also assumes), and directions are on the conventional cell's three axes.", "known_errors": "Against measurements, the main method's activation energies with equilibrium vacancies, taken at a pure element's chemical potential or midway between the two and not at these records' narrower limits, were 51% off on average (2.25 eV, and at worst 101% too high, for Mo in MoSi₂) for 10 cases in TiC, ZrC, NbC, NiAl, MoSi₂, TiSi₂, CoSi₂ and TiN, and 9 were too high. That misses our mark for the values. The other functionals erred alike. The cell's size and the search's limits explain a part. The rest, which wasn't tested, is probably that real samples are off stoichiometry, and diffuse by clusters of defects or along boundaries. So diffusion in a real film may be many decades faster. The barrier wasn't checked apart from the other terms. In tests, a final mesh 1.6 times as dense moved 9 barriers by 0.01 eV on average (0.4% of their size, and 0.03 eV at most), and 21 vacancies' formation energies by 0.03 eV on average (1.4% of their size, and 0.13 eV at most). Cells of twice the size moved 14 barriers by 0.09 eV on average (3.0% of their size, and 0.39 eV at most), and 12 vacancies' formation energies by 0.07 eV on average (2.3% of their size, and 0.29 eV at most). VASP in our DFT code's place moved 7 barriers by 0.01 eV on average (0.3% of their size, and 0.02 eV at most), and 4 vacancies' formation energies by 0.01 eV on average (0.3% of their size, and 0.02 eV at most). The search can miss a lower path or form. Of 53 routes that a test searched again, twice as hard and with other potentials, 4 ended with a saddle or a resting form over 0.1 eV lower, and 2 with one that much higher, by up to 23% of the barrier. Binding energies are less sure in proportion. The denser mesh moved 7 of them by 0.03 eV on average (9% of their size, and 0.06 eV at most), and the larger cells moved 10 by 0.04 eV (10%, and 0.14 eV at most).", "host": {"name": "CuAl₂", "structure": "the θ phase", "space_group": "I4/mcm (140)", "r²SCAN lattice constants, Å": [6.001, 6.001, 4.801], "r²SCAN bulk modulus, GPa": 114, "supercell": "96 sites, at least 12 Å from their images", "formation energy, eV per atom": {"r²SCAN": -0.16, "PBEsol": -0.17, "RPBE": -0.15, "optB86b-vdW": -0.16}, "r²SCAN mean Bader charges, e": {"Cu": -2.1, "Al": 1.06}, "r²SCAN chemical potentials, in eV from the pure elements'": {"Cu-rich": {"Cu": 0.0, "Al": -0.24}, "Al-rich": {"Cu": -0.48, "Al": 0.0}}}, "values": {"migration barrier, eV": {"r²SCAN": 0.84, "PBEsol": 0.87, "RPBE": 0.66, "optB86b-vdW": 0.73}, "vacancy's formation energy, eV": {"against pure Al": {"r²SCAN": 1.33, "PBEsol": 1.5, "RPBE": 1.3, "optB86b-vdW": 1.4}, "Cu-rich": {"r²SCAN": 1.09, "PBEsol": 1.24, "RPBE": 1.07, "optB86b-vdW": 1.16}, "Al-rich": {"r²SCAN": 1.33, "PBEsol": 1.5, "RPBE": 1.3, "optB86b-vdW": 1.4}}, "activation energy with equilibrium vacancies, eV": {"Cu-rich": {"r²SCAN": 1.79, "PBEsol": 1.96, "RPBE": 1.59, "optB86b-vdW": 1.75}, "Al-rich": {"r²SCAN": 2.03, "PBEsol": 2.22, "RPBE": 1.82, "optB86b-vdW": 1.99}}, "binding energy of the lowest pair, eV": {"r²SCAN": 0.13, "PBEsol": 0.15, "RPBE": 0.14, "optB86b-vdW": 0.14}, "activation energy at a fixed concentration of vacancies, eV": {"r²SCAN": 0.7, "PBEsol": 0.72, "RPBE": 0.52, "optB86b-vdW": 0.59}, "r²SCAN binding energy of a pair 4.88 Å apart, partly with the quicker settings, eV": 0.02, "the path's highest hop that moves the guest": {"in which": "the guest moves 3.28 Å", "its top over the lowest pair, eV": {"r²SCAN": 0.84, "PBEsol": 0.87, "RPBE": 0.72, "optB86b-vdW": 0.78}}, "directions": "That barrier is for travel along [0 0 1] or any equivalent. A vacancy that goes further than 5.6 Å from the guest wasn't tried, and might open more directions at that barrier.", "migration barrier in all three dimensions (an upper bound), eV": {"r²SCAN": 0.89, "PBEsol": 0.91, "RPBE": 0.72, "optB86b-vdW": 0.78}, "agreement": "r²SCAN, PBEsol, RPBE and optB86b-vdW put the migration barrier from 0.66 to 0.87 eV, a spread of 25% of r²SCAN's value."}, "rates": {"about": "Each is log₁₀ of a rate in s⁻¹, as ν exp(−E/kT) with that functional's energy. ν is 1.7 THz, the frequency in a sine-shaped well of the limiting hop's r²SCAN height, length and mass. That leaves out the entropy and the number of equivalent hops, which can add two or more decades, and an error of 0.1 eV is 0.75 decades at 400 °C.", "one pair's passages over the highest saddle": {"100 °C": {"r²SCAN": 0.9, "PBEsol": 0.5, "RPBE": 3.3, "optB86b-vdW": 2.3}, "400 °C": {"r²SCAN": 6.0, "PBEsol": 5.7, "RPBE": 7.3, "optB86b-vdW": 6.7}, "800 °C": {"r²SCAN": 8.3, "PBEsol": 8.2, "RPBE": 9.1, "optB86b-vdW": 8.8}}}, "the lowest form, in r²SCAN": {"form": "The guest is on a site of Al, 0.25 Å from its centre. Empty site: Al (3.1 Å from the guest).", "guest's nearest atoms' distances, Å": {"Al": [2.5, 2.81, 2.81, 2.83, 2.84, 2.93, 2.94, 3.13], "Cu": [2.69, 2.7, 2.73, 2.73]}, "guest's Bader charge, e": -1.24, "guest's Bader volume, Å³": 21.9, "guest's moment, μB": 0.0, "relaxation volume, Å³": -6.2, "atoms around the guest (x y z from it, Å)": "Al -1.77 1.77 0.00; Cu 2.29 0.78 -1.18; Cu 2.29 0.78 1.18; Cu -0.86 -2.30 -1.19; Cu -0.86 -2.30 1.20; Al 1.16 -1.21 -2.25; Al 1.16 -1.21 2.26; Al 0.23 1.74 -2.22; Al 0.23 1.74 2.23; Al -1.72 -0.20 -2.37; Al -1.72 -0.20 2.38; Al -2.85 -1.29 0.00; Al 3.13 -1.30 0.00; Al 1.21 -3.21 0.00"}, "the highest saddle, in r²SCAN": {"on a hop in which": "the guest moves 3.28 Å", "guest's nearest atoms' distances, Å": {"Cu": [2.48, 2.48, 3.13, 3.14], "Al": [2.56, 2.57, 2.86, 2.87]}, "guest's Bader charge, e": -1.03, "guest's Bader volume, Å³": 23.5, "guest's moment, μB": 0.0, "relaxation volume, Å³": -3.3, "atoms around the guest (x y z from it, Å)": "Cu -1.60 -1.89 -0.11; Cu 1.89 1.61 -0.11; Al -2.31 0.31 1.07; Al -0.30 2.31 1.07; Al 0.59 -2.51 -1.23; Al 2.52 -0.59 -1.23; Cu -1.36 -1.69 2.25; Cu 1.70 1.37 2.25; Cu -1.42 -1.64 -2.46; Cu 1.65 1.43 -2.46; Al -2.16 2.17 -1.32; Al -0.32 0.33 3.34"}, "path": {"about": "Energies here are r²SCAN's with the quicker settings, over form A, which is the lowest with the final ones. These hops can be repeated without end, and each round advances the guest by 2.4 Å along [0 0 1] on average.", "forms": {"A": {"energy, eV": 0.0, "form": "The guest is on a site of Al, 0.25 Å from its centre. Empty site: Al (3.1 Å from the guest)."}, "B": {"energy, eV": 0.19, "form": "The guest is on a site of Al, 0.46 Å from its centre. Empty site: Al (2.2 Å from the guest)."}, "C": {"energy, eV": 0.17, "form": "The guest is on a site of Al, 0.27 Å from its centre. Empty site: Al (4.6 Å from the guest)."}, "D": {"energy, eV": 0.1, "form": "The guest is on a site of Al, 0.23 Å from its centre. Empty site: Al (5.4 Å from the guest)."}, "E": {"energy, eV": 0.13, "form": "The guest is on a site of Al, 0.21 Å from its centre. Empty site: Al (4.9 Å from the guest)."}, "F": {"energy, eV": 0.2, "form": "The guest is on a site of Al, 0.3 Å from its centre. Empty site: Al (3.1 Å from the guest)."}}, "hops": [{"from": "A", "to": "B", "in which": "an atom of Al moves 3.15 Å", "top, eV": 0.79}, {"from": "B", "to": "C", "in which": "an atom of Al moves 2.62 Å", "top, eV": 0.75}, {"from": "C", "to": "D", "in which": "an atom of Al moves 2.6 Å", "top, eV": 0.66}, {"from": "D", "to": "E", "in which": "an atom of Al moves 2.76 Å", "top, eV": 0.68}, {"from": "E", "to": "F", "in which": "an atom of Al moves 2.66 Å", "top, eV": 0.71}, {"from": "F", "to": "F", "in which": "the guest moves 3.28 Å", "top, eV": 0.92}, {"from": "F", "to": "E", "in which": "an atom of Al moves 2.66 Å", "top, eV": 0.71}, {"from": "E", "to": "D", "in which": "an atom of Al moves 2.76 Å", "top, eV": 0.68}, {"from": "D", "to": "C", "in which": "an atom of Al moves 2.6 Å", "top, eV": 0.66}, {"from": "C", "to": "B", "in which": "an atom of Al moves 2.62 Å", "top, eV": 0.75}, {"from": "B", "to": "A", "in which": "an atom of Al moves 3.15 Å", "top, eV": 0.79}]}, "run_times": ["r²SCAN relaxation of the perfect supercell, in our DFT code (96 atoms): 31 s on 16 vCPUs (AMD EPYC).", "r²SCAN single points at the full cutoff, on the fine mesh with a search for lower electronic states, and on the coarse mesh, in our DFT code, 10 runs (95 to 96 atoms): 276 to 1,995 s each on 16 vCPUs (AMD EPYC, Intel Xeon, Intel Xeon 6975P-C).", "single points in PBEsol, RPBE, optB86b-vdW, in our DFT code, 4 runs (95 to 96 atoms): 53 to 587 s each on 8 vCPUs (AMD EPYC, Intel Xeon).", "relaxations of a reference crystal or molecule in each functional, in our DFT code, 8 runs (1 to 6 atoms): 5 to 119 s each on 8 vCPUs (AMD EPYC, Intel Xeon).", "a search for forms and paths with the learned potential PET-MAD-S 1.6, which only proposes structures (95 atoms): 523 s on 8 vCPUs (Intel Xeon).", "a stretch of the search for the lowest path, which is many r²SCAN relaxations and elastic bands, in our DFT code (95 atoms): 2,008 s on 16 vCPUs (AMD EPYC).", "a search for single sites' forms with the learned potential PET-MAD-S 1.6, which only proposes structures, 2 runs (95 to 96 atoms): 93 to 171 s each on 4 vCPUs (AMD EPYC, Intel Xeon).", "r²SCAN relaxations of one site, in our DFT code, 2 runs (95 to 96 atoms): 47 to 52 s each on 8 vCPUs (AMD EPYC, Intel Xeon)."]}